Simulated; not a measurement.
{"formula": "YFe5P3", "space_group": "Pnma", "property": "orbital make-up of the electronic states", "method": {"name": "r²SCAN, with Löwdin's projections of the states", "program": "our DFT code", "known_error": "In our tests on 61 crystals, our DFT code and VASP agreed within 0.05 eV on a centre and 1 point on a share nine times in ten, but another choice of orbitals often changes a share by 10 to 60% of itself, and typically moves a centre by 0.1 eV, or by 0.3 for an early metal's d and 0.7 for a metal's p."}, "notes": ["Our DFT code projects the states on free atoms' orbitals, made orthogonal by Löwdin's method, and our own script averages over energy, so counts and shares are approximate.", "A shell's centre is the mean energy of the middle 80% of its filled states, over all its element's atoms, and its marks are the means around their 10% and 90% points. Its count includes its share of the bonds, so a formally empty shell has one too.", "Energies are from the Fermi level, and states are counted down to −12 eV, or −17 for Y 4d and P 3p. A shell may have gaps between its marks, so its centre is a mean and needn't be a level. Weight in a distant band can pull a mark far out, and the centre too.", "Densities of states are of both spins, and are converged to about 5%, except beside narrow peaks and in dips. Those at the Fermi level are averaged over about 0.1 eV, so beside a steep edge they take in its tail.", "The rest of the states lies in shells that aren't named, such as most elements' outer s, or in no orbital, as between the atoms. Most metals' empty p shells aren't projected on, so their neighbours' counts and shares take in part of that weight.", "The d shell of Y is wide enough to take in part of the neighbours' states, so its weight in the filled states and at the Fermi level can be too high.", "The remaining notes are on the crystal's structure and ground state.", "r²SCAN puts the magnetic metals Cr, Fe and Co too low in energy beside many of their compounds, so one that has been made can seem unstable, most of all where that element is among its competing phases.", "r²SCAN can give a metal moments that are too large, or that the real one lacks, and can choose the wrong order."], "structure": {"cell": {"a": 12.294, "b": 3.625, "c": 10.748}, "sites": [["Y", "4c", 0.2078, 0.25, 0.0873], ["Fe", "4c", 0.1829, 0.25, 0.7896], ["Fe", "4c", 0.19, 0.25, 0.3804], ["Fe", "4c", 0.4353, 0.25, 0.9635], ["Fe", "4c", 0.4764, 0.25, 0.2202], ["Fe", "4c", 0.4964, 0.25, 0.5895], ["P", "4c", 0.1157, 0.25, 0.5879], ["P", "4c", 0.3785, 0.25, 0.7629], ["P", "4c", 0.3798, 0.25, 0.4118]], "relaxed_in": "r²SCAN", "starting_structure": "a calculated one from the Open Quantum Materials Database"}, "values": {"filled_shells": {"Y 4d": {"electrons_per_atom": 2.5, "centre_eV": -3.67, "lower_mark_eV": null, "upper_mark_eV": -0.8}, "Fe 3d": {"electrons_per_atom": 6.8, "centre_eV": -3.03, "lower_mark_eV": -5.4, "upper_mark_eV": -0.9}, "P 3p": {"electrons_per_atom": 4.0, "centre_eV": -5.12, "lower_mark_eV": -7.1, "upper_mark_eV": -1.9}}, "states_at_the_fermi_level_per_eV_per_atom": 0.46, "mean_states_per_eV_per_atom_in_ranges_from_the_fermi_level": {"−1.5 to 0 eV": 0.57, "−0.3 to 0 eV": 0.44, "0 to 0.3 eV": 0.51, "0 to 1.5 eV": 0.83}, "shares_at_the_fermi_level_percent": {"Fe 3d": 76, "P 3p": 11, "Y 4d": 7, "the rest": 7}, "states_at_the_fermi_level_per_eV_per_atom_of_its_element": {"Y 4d": 0.29, "Fe 3d": 0.63, "P 3p": 0.15}}, "ground_state": {"method": "r²SCAN", "program": "our DFT code", "energy_above_hull_meV_per_atom": 22, "magnetic_order": "antiferromagnetic"}, "notes_on_the_results": {"notes": ["Part of Y 4d lies far down, among the s bands, which pull its lower mark down to −10.0 eV, so that isn't given as a value.", "Within 1.5 eV of the Fermi level the density of states, per eV and atom and averaged over about 0.1 eV, is highest (1.03) at +0.70 eV. Within 1.5 eV of the Fermi level it is lowest (0.41) at −0.35 eV."]}, "run_times": {"this_property": ["Our DFT code, r²SCAN single point with density of states (36 atoms, 120 k-points, 648-point k-mesh for the density of states, spin-polarised): 9.2 min on 16 vCPUs (AMD EPYC)."]}}